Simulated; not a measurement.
{"fragment": "SiHCl2", "formula": "SiHCl2", "covered_by": "Mo*, 24 in the cell, or 19.4 a nm²", "face": "tetragonal MoSi₂(112)", "about": "Part of a network of reactions for the thermal atomic layer deposition of MoSi2 on itself. The slab was cut from the crystal at rev-vdW-DF2's lattice (a = 3.215, c = 7.867 Å), and is 8.3 Å thick, with its lowest 57% of atoms held and Si outermost. In rev-vdW-DF2 it had the lowest surface energy of 19 endings of 9 low-index faces that aren't polar, each in its smallest cell, at chemical potentials midway between those of the film's equilibria with its two neighbouring solids. In rev-vdW-DF2's tests of this slab with Cl, CO and an adatom, a finer k-mesh than the energies' moved an energy of adsorption by up to 0.02 eV (1.8%), a wider cell (where the site was the same) by 0.03 eV (2.3%), and more held layers by 0.09 eV (7.4%), where the percentages are of those energies' mean size. Its outer atoms shift off their symmetric places, in patterns that lie within 0.02 eV a cell of one another. The film is taken to be this form of the crystal, though it may grow in another, or be amorphous.", "method": "Plane-wave PAW DFT in our DFT code. rev-vdW-DF2 made the structures and vibrations, from starts that learned potentials proposed, and r²SCAN+rVV10, optB88-vdW and RPBE are single points on those structures. optB88-vdW is close kin to rev-vdW-DF2, so their agreement shows little. RPBE has no dispersion, so it binds large fragments too weakly, to the slab and to each other. A star marks what is adsorbed. Energies are electronic, with no zero-point energy unless they say so. PET-MAD ran with D3 dispersion. The slab is Mo24Si60, with its lowest 48 atoms held, in a cell of 1.24 nm² by 27.5 Å, with a dipole correction. Its k-mesh is 2×2 shifted for structures and 3×3 for energies, which are extrapolated from a Gaussian smearing of 0.2 eV. Each energy had a search for lower electronic states. rev-vdW-DF2's also tested for a magnet, and the other methods have spin only where it found one. In a bond or a structure the slab's atoms are marked (s) and the layer's (l), and z is from the slab's highest atom under the layer alone. Atoms count as bonded within 1.22 times the sum of their covalent radii plus 0.1 Å, and hollows of different stacking aren't told apart. Wavenumbers are with the slab held still, so by the reduced mass the stretch of a bond to one of its atoms is too low, by up to about half where that atom is much the lighter. The layer is held still too, so the stretch of a heavy atom's bond to one of its light atoms can be several times too low. The layer serves as the surface. Its atoms stay near their places in the lowest arrangement found in which all touch the slab, and none of the slab's moves by over about 1.8 Å. Each energy is taken against that layer alone. Whatever the equation names is added to the whole layer. Whether such a layer would form, or last at a process's temperature, isn't tested here.", "the_layer_alone_in_rev-vdW-DF2": {"copies_by_their_bonds": {"Mo to 1 Si": 9, "Mo to 2 Mo and 5 Si": 6, "Mo to 1 Mo and 2 Si": 3, "Mo to 1 Mo and 3 Si": 3, "Mo to 2 Si": 3}, "contacts_of_bonding_length_between_copies": {"Mo–Mo": 73}}, "known_errors": ["Against 9 binding energies of H, O and small molecules on Ru, Rh and Ir, derived from measurements, the mean absolute error was 0.33 eV (29% of the mean size) in rev-vdW-DF2, 0.49 (43%) in r²SCAN+rVV10, 0.33 (29%) in optB88-vdW and 0.29 (25%) in RPBE. In rev-vdW-DF2, all of them were too strong. RPBE's error is mostly that of NH₃ and two alkanes, which it binds too weakly or not at all. In rev-vdW-DF2, 7 differences between them of over 0.2 eV (0.61 on average) were 25% off, and 100% had the right sign. So rev-vdW-DF2 missed our pass mark (0.2 eV and 25%, with differences under 50% off and 85% right in sign). Trends between faces are barely tested. No measured case had a halogen, a precursor or a large ligand, or was on Mo or a compound.", "That check is of clean faces. Among spectators only two values were checked, water's binding among O on Ru and CO's barrier to burning among O on Rh (with 0.44 of a layer, against the measured 0.5), and the mean absolute error was 0.18 eV (20% of the mean size) in rev-vdW-DF2, 0.33 (37%) in r²SCAN+rVV10, 0.18 (21%) in optB88-vdW and 0.27 (30%) in RPBE. These are too few for a pass.", "A lower arrangement may exist. A fragment that is no step's reactant has seldom had such a start.", "Of 161 random states and tops on covered faces, a search twice as long from another seed found one lower by over 0.1 eV for 29 (18%), by 1.12 eV at most, and only a higher one for 25. It found one for 1 of the 2 that had none.", "In 14 random cases with no spin in the narrower cells, VASP's r²SCAN+rVV10 gave the saddles' heights over their two ends within 0.008 eV of this program's on average (1.0% of their mean size), and 0.04 eV at worst."], "search": "The learned potential PET-MAD relaxed 112 starts, and then 64 changes to the lowest. Another learned potential relaxed the lowest again, with more starts. DFT relaxed 5 of the proposed structures.", "reaction": "2 HCl(g) + SiH4(g) → SiHCl2* + 2.5 H2(g)", "its_energy_eV": {"covered": {"rev-vdW-DF2": -4.29, "r²SCAN+rVV10": -4.62, "optB88-vdW": -4.19, "RPBE": -3.17, "range": "1.45 eV, 36% of their mean size (0.43 eV without RPBE)", "signs": "agree"}}, "in_rev-vdW-DF2": {"bonded": "Cl to 1 Mo (×2); Si to 4 Mo; H to 1 Mo", "bonds_to_the_slab_Å": {"Cl1–Mo(l)": [2.54], "Si2–Mo(l)": [2.42, 2.52, 2.67, 2.88], "H3–Mo(l)": [1.95], "Cl4–Mo(l)": [2.55]}, "own_bonds_Å": {"Cl1–Si2": 2.27, "Si2–H3": 1.62, "Si2–Cl4": 2.29}, "bader_charge_e": -0.79, "bader_charges_e": {"Cl1": -0.67, "Si2": 1.13, "H3": -0.58, "Cl4": -0.67}, "work_function_eV": {"the_layer_alone": 4.26, "with_it": 4.39}, "wavenumbers_cm-1": "57 82 104 140 165 206 258 316 375 509 1107 1440", "structure_Å": "Cl1 0.00 0.00 4.92; Si2 -0.60 -1.61 3.44; H3 0.78 -2.44 3.70; Cl4 -1.95 -2.89 4.77; Mo(l) 0.29 0.73 2.50; Mo(l) -3.12 -2.65 2.52; Mo(l) -1.51 -1.08 1.27; Mo(l) 1.40 -1.90 1.94"}, "notes": ["So that value says nothing of the layer's effect, and isn't given."], "doubts": ["Some of these results are doubtful; see the notes after them."], "notes_on_the_results": {"doubts": ["SiHCl2* has a pose 0.98 eV lower in rev-vdW-DF2 that counts as broken, though its Cl–Si distance is only 3.01 Å, so its energy depends on where a bond is taken to end.", "In rev-vdW-DF2 3 of 5 starts of SiHCl2* didn't stay as they were. The lowest of those became 2 Cl* + H* + Si*, 3.99 eV below the given state, which may be short-lived."]}, "run_times": ["a search for a fragment's layers with the learned potential PET-MAD (112 atoms): 2,851 s on 16 vCPUs (AMD EPYC).", "anneals by molecular dynamics, and relaxations with a learned potential, and not DFT (108 atoms): 99 s on one shared H100.", "relaxations with a learned potential, and not DFT, 2 runs (108 to 112 atoms): 1 to 51 s each on one shared H100.", "rev-vdW-DF2 relaxation of a slab in our DFT code, 10 runs (108 to 112 atoms): 120 to 727 s each on 16 vCPUs (AMD EPYC, Intel Xeon).", "rev-vdW-DF2 single point on a slab in our DFT code, with a search for lower electronic states, 5 runs (108 to 112 atoms): 69 to 2,289 s each on 16 vCPUs (AMD EPYC, Intel Xeon).", "a search for a fragment's poses with the learned potential PET-MAD (112 atoms): 808 s on 16 vCPUs (AMD EPYC).", "r²SCAN+rVV10 single point on a slab in our DFT code, with a search for lower electronic states, 2 runs (108 to 112 atoms): 256 to 407 s each on 16 vCPUs (AMD EPYC).", "optB88-vdW single point on a slab in our DFT code, with a search for lower electronic states, 2 runs (108 to 112 atoms): 88 to 135 s each on 16 vCPUs (AMD EPYC, Intel Xeon).", "RPBE single point on a slab in our DFT code, with a search for lower electronic states, 2 runs (108 to 112 atoms): 173 to 199 s each on 16 vCPUs (Intel Xeon).", "rev-vdW-DF2 force constants of an adsorbate by finite differences in our DFT code (112 atoms): 419 s on 16 vCPUs (AMD EPYC)."]}